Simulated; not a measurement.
{"formula": "TiNi", "space_group": "Pm-3m", "property": "the elastic constants, and the bulk, shear and Young's moduli, in a hybrid", "method": {"name": "small strains in a hybrid, starting from the crystal as relaxed in r²SCANh", "program": "dft", "run_in": "r²SCANh", "in_general": "The crystal is strained slightly along each independent direction, in the hybrid that relaxed it and its own magnetic order. Each cell's atoms are relaxed on a coarse k-mesh, and r²SCAN's change of stress on a fine one corrects for that, except in a magnetic or correlated insulator, or where a strain nearly closes r²SCAN's gap. The moduli are Hill's means at 0 K. The DFT code relaxes the crystal and each strained cell's atoms, and gives the stresses. Our own scripts combine them and fit the constants.", "caveats": ["Those differ slightly, which adds to the error of any difference between the runs, and can by itself fail a check."]}, "caution": "Some of these results are doubtful; see the notes after them.", "structure": {"cell": {"a": 3.014}, "sites": [["Ti", "1a", 0, 0, 0], ["Ni", "1b", 0.5, 0.5, 0.5]], "relaxed_in": "r²SCANh", "starting_structure": "a calculated one from the Materials Project"}, "values": {"bulk_modulus_in_GPa": 157, "shear_modulus_in_GPa": 85, "Young's_modulus_in_GPa": 215}, "notes_on_the_results": {"notes": ["The DFT code strained the relaxed crystal in r²SCANh. Its largest moment is 1.12 μB. Its stresses are corrected for a coarse k-mesh by runs of r²SCAN. r²SCAN has next to no gap there, so that correction is rough. With unscreened exchange a metal's shear constants may be further off. HSE06 is poor for d metals. In a magnetic alloy or element, r²SCANh has several states of the d orbitals, and one of lower symmetry may lie below this one. In our tests in HSE06 one did in four of eight such metals, by 0.04 to 0.21 eV per atom.", "Elastic constants in GPa (atoms relaxed under strains of about 2%): C₁₁ = 236, C₁₂ = 118, C₄₄ = 107.", "A polycrystal, by Hill's mean: bulk modulus 157 GPa, shear modulus 84.7 GPa, Young's modulus 215 GPa, Poisson's ratio 0.27.", "With 2,000 k-points on the coarse mesh in place of 1,458, the bulk and shear moduli are 158 and 85.4 GPa, and single strains' stiffnesses move by up to 2%.", "Held at the hybrid's lattice and not its own, and with its atoms relaxed, r²SCAN gives a bulk modulus of 156 GPa and a shear modulus of 33.3 GPa."], "on_the_method": {"caveats": ["The DFT code strained the relaxed crystal in r²SCANh. Its largest moment is 1.12 μB. Its stresses are corrected for a coarse k-mesh by runs of r²SCAN.", "With 2,000 k-points on the coarse mesh in place of 1,458, the bulk and shear moduli are 158 and 85.4 GPa, and single strains' stiffnesses move by up to 2%.", "r²SCAN has next to no gap there, so that correction is rough. With unscreened exchange a metal's shear constants may be further off. HSE06 is poor for d metals. In a magnetic alloy or element, r²SCANh has several states of the d orbitals, and one of lower symmetry may lie below this one. In our tests in HSE06 one did in four of eight such metals, by 0.04 to 0.21 eV per atom."]}}, "run_times": {"this_calculation": ["r²SCAN relaxation in a fixed cell for the elastic constants, 6 runs (2 atoms, 27×27×27 k-mesh, spin-polarised, 1 step): 13 s to 7.5 min each on 16 vCPUs, summing to 13 min.", "r²SCAN relaxation in a fixed cell for the elastic constants, with its SCF unconverged (2 atoms, 27×27×27 k-mesh, spin-polarised): 96 s on 16 vCPUs (AMD EPYC).", "r²SCANh relaxation in a fixed cell for the elastic constants, 3 runs (2 atoms, 1,458 k-points, spin-polarised, 1 step): 1.7 to 6.8 min each on 16 vCPUs, summing to 12 min.", "r²SCAN single point for the elastic constants, 10 runs (2 atoms, spin-polarised): from 7 s (1,458 k-points) to 19 s (2,000 k-points) on 4 vCPUs (AMD EPYC), summing to 2.4 min.", "r²SCAN single point for the elastic constants, 2 runs (2 atoms, 27×27×27 k-mesh, spin-polarised): 49 to 75 s each on 4 vCPUs (AMD EPYC).", "r²SCAN single point for the elastic constants, 4 runs (2 atoms, 27×27×27 k-mesh, spin-polarised): 68 s to 3.1 min each on 16 vCPUs, summing to 6.7 min.", "r²SCANh single point for the elastic constants, 2 runs (2 atoms, 2,000 k-points, spin-polarised): 2.2 to 2.6 min each on 16 vCPUs (AMD EPYC).", "Together these used 11 vCPU-hours."]}}